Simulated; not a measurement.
{"material": "amorphous Sc₂O₃", "defect": "holes trapped by the film itself, singly and as a closed-shell pair", "method": "These results are calculated by density functional theory, in the hybrid HSE06 unless a key names another functional. The film is modelled by 6 periodic cells, with no surface, which were chosen from 11 for a low energy and a wide gap. First the learned potential PET-MAD-S 1.6 quenched them from the melt at about 300 K/ps, with springs to keep hot anions from pairing. r²SCAN then aged each by keeping whichever of over 100 local disturbances lowered it, and r²SCAN+rVV10 relaxed it to zero stress. Plain r²SCAN then relaxed its atoms once more. Each site is one cell, with the deepest trap that was found in it at each charge. A pair can lie elsewhere than a single carrier, or switch several bonds, so U needn't be one trap's. Our plane-wave PAW DFT code relaxed each charge at fixed volume and spin, first in r²SCAN (500 eV) from distorted starts and from the neighbouring charges' structures, and then in HSE06 (450 eV) from the best of those, at Γ. Spin–orbit coupling and zero-point motion are left out. Charged cells have Kumagai and Oba's correction, and vertical levels that of Gake et al., both in our own code, with the film's dielectric constants from perturbation theory in r²SCAN, at Γ in one to three of its cells.", "known_error": "In our tests, mostly on vacancies, H and main-group guests in oxides and nitrides, a site's thermodynamic level in HSE06 moved by 0.05 eV in VASP at the same structures (root mean square), by 0.2 in a cell four times as large, and by 0.2 with 60% more starts, which moved a mean of six sites by 0.1. Most hardly moved, and a few by 1 eV or more. Those starts moved HSE06's vertical levels by 0.4 eV, and formation energies in both HSE06 and r²SCAN by 0.2, apart from two sites in Si₃N₄. Where we compared them, HSE06's gaps of such cells lay from about 1.5 eV under measured ones (SiO₂ and AlN) to about 1 over (Nb₂O₅), so whether a level near an edge is in a real film's gap isn't settled.", "check_against_measurements": "In HSE06, eleven vertical levels in amorphous oxides were 0.9 eV from measured absorption, photoemission and detrapping energies (root mean square), which misses our bar of 0.6, though an absorption also has the attraction that these leave out. The error in a change was 1.2 eV, against 2.1 for predicting none. HSE06's thermodynamic levels in two silicate glasses failed against redox potentials in melts: under 80% of pairs were in order, and changes were worse than predicting none. A melt compensates each charge and these cells don't, and the errors follow the defect's charge, by about 1 eV for each unit.", "definitions": "A level is the Fermi level at which two relaxed charges are equal in energy, whatever barrier lies between them. A vertical level keeps the atoms of its first charge, and has no attraction between electron and hole. Each method's edges are its own highest filled and lowest empty levels of the same cell with nothing added. They can be tail states, and they and the film's own traps can lie on the miscoordinated atoms that a fast quench leaves. U is the level at which a charge gains an electron less that at which it loses one. A carrier counts as spread if under about half of it lies in a sphere of 15 atoms' volume. So small a cell can't hold a shallow, hydrogen-like state. A state with no unpaired electron is spin-restricted. Each method has its own state of each charge, which is the lowest that it found, except that one with a spread carrier has to be 0.7 eV lower to count. Charges that weren't tried can be lower, as the film itself can trap further carriers. A bond is any contact within 0.45 Å of the covalent radii's sum that no third atom bridges at over 80°. An atom's spin or share is that in its Voronoi cell.", "charges_tried": ["+2", "+1", "0"], "site": "6 of 6", "the_host_cells_atoms_by_number_of_bonds_in_r2scan": {"O": {"3": 11, "4": 47, "5": 5}, "Sc": {"5": 11, "6": 26, "7": 5}}, "structure_before_relaxing_made_from_the_r2scan_host": {"lattice_angstrom": [[10.749, 0.004, 0.119], [0.006, 10.828, -0.389], [0.119, -0.389, 11.073]], "positions_angstrom": {"O1": [7.87, 3.09, 1.65], "O2": [8.05, 6.37, 4.39], "O3": [10.41, 5.9, 5.78], "O4": [9.61, 8.1, 2.52], "O5": [0.47, 0.42, 10.65], "O6": [5.82, 0.09, 9.94], "O7": [10.68, 8.54, 6.09], "O8": [8.49, 8.98, 4.66], "O9": [9.65, 0.44, 4.93], "O10": [7.33, 9.63, 2.13], "O11": [8.49, 6.71, 7.61], "O12": [3.04, 10.02, 10.82], "O13": [5.06, 10.69, 5.31], "O14": [1.41, 7.15, 3.74], "O15": [2.46, 1.36, 5.03], "O16": [10.0, 0.78, 2.23], "O17": [8.26, 1.19, 7.16], "O18": [8.86, 2.32, 9.85], "O19": [8.72, 3.81, 4.57], "O20": [0.76, 10.02, 3.03], "O21": [8.19, 4.95, 10.36], "O22": [0.47, 8.38, 8.57], "O23": [3.87, 9.91, 2.3], "O24": [2.87, 8.77, 5.28], "O25": [8.31, 9.67, 8.05], "O26": [4.74, 6.94, 1.35], "O27": [3.66, 5.22, 3.93], "O28": [5.63, 8.47, 4.0], "O29": [10.45, 9.1, -0.01], "O30": [10.24, 5.45, 3.1], "O31": [7.9, 7.93, 10.43], "O32": [3.59, 4.81, 8.78], "O33": [10.65, 6.36, 0.24], "O34": [5.71, 0.81, 1.76], "O35": [0.77, 2.86, 8.81], "O36": [5.37, 4.53, 0.22], "O37": [4.52, 6.53, 6.08], "O38": [5.31, 8.5, 7.76], "O39": [2.96, -0.4, 8.24], "O40": [6.33, 2.83, 9.13], "O41": [6.06, 6.21, 9.04], "O42": [3.1, 2.01, 10.81], "O43": [4.62, 3.0, 5.43], "O44": [2.4, 5.02, 1.35], "O45": [8.42, 0.02, 10.83], "O46": [0.68, 5.55, 8.78], "O47": [0.11, 0.12, 7.93], "O48": [1.96, 4.44, 5.77], "O49": [3.23, 2.32, 8.07], "O50": [1.15, 3.18, 3.33], "O51": [1.83, 8.14, 1.21], "O52": [6.68, 4.62, 6.57], "O53": [9.13, 4.09, 7.77], "O54": [2.13, 7.05, 7.15], "O55": [10.56, 2.51, 5.88], "O56": [5.52, 8.52, 10.67], "O57": [10.68, 3.56, 0.59], "O58": [6.91, 1.3, 4.12], "O59": [7.58, 6.55, 1.63], "O60": [3.23, 7.63, 9.7], "O61": [6.18, 4.54, 3.26], "O62": [4.07, 2.88, 2.43], "O63": [1.91, 1.2, 2.07], "Sc64": [10.06, 7.41, 4.41], "Sc65": [0.09, 4.18, 4.66], "Sc66": [9.51, 1.89, 0.65], "Sc67": [7.46, 0.83, 9.07], "Sc68": [2.32, 8.95, 3.33], "Sc69": [8.28, 4.92, 2.87], "Sc70": [6.18, 2.53, 2.78], "Sc71": [9.14, 7.6, 0.65], "Sc72": [4.33, 9.62, 9.21], "Sc73": [4.37, 3.19, 9.66], "Sc74": [5.67, 10.42, 3.31], "Sc75": [9.24, 10.09, 2.96], "Sc76": [8.39, 1.95, 5.29], "Sc77": [3.9, 1.34, 6.37], "Sc78": [4.17, 6.64, 8.16], "Sc79": [3.02, 3.25, 4.24], "Sc80": [0.97, 10.42, 0.84], "Sc81": [5.35, 4.88, 5.12], "Sc82": [6.25, 6.8, 0.02], "Sc83": [10.0, 2.2, 7.77], "Sc84": [7.33, 7.86, 3.26], "Sc85": [7.17, 3.7, -0.13], "Sc86": [10.22, 4.27, 10.02], "Sc87": [0.98, 6.3, 1.9], "Sc88": [4.82, 8.74, 5.77], "Sc89": [7.22, 7.95, 8.52], "Sc90": [1.62, 9.13, 6.96], "Sc91": [6.76, 10.26, 0.19], "Sc92": [7.28, 4.61, 8.44], "Sc93": [1.68, 3.15, 1.28], "Sc94": [10.01, 9.87, 9.41], "Sc95": [1.87, 1.11, 9.23], "Sc96": [1.27, 7.26, 10.09], "Sc97": [8.44, 5.31, 6.04], "Sc98": [4.36, 5.07, 1.99], "Sc99": [3.74, 8.54, 0.66], "Sc100": [0.73, 1.2, 3.98], "Sc101": [2.01, 4.13, 7.79], "Sc102": [3.73, 1.02, 1.32], "Sc103": [9.27, 10.05, 6.22], "Sc104": [10.61, 6.81, 7.54], "Sc105": [2.6, 6.42, 5.29]}}, "gap_in_hse06_ev": 5.51, "gap_in_r2scan_ev": 4.24, "levels": [{"charges": "+2/+1", "above_valence_edge_in_hse06_ev": 1.96, "below_conduction_edge_in_hse06_ev": 3.55, "above_valence_edge_in_r2scan_ev": 1.01}, {"charges": "+1/0", "above_valence_edge_in_hse06_ev": 0.99, "below_conduction_edge_in_hse06_ev": 4.52, "above_valence_edge_in_r2scan_ev": 0.33}, {"charges": "+2/0", "above_valence_edge_in_hse06_ev": 1.48, "below_conduction_edge_in_hse06_ev": 4.03, "above_valence_edge_in_r2scan_ev": 0.67}], "vertical_levels": [{"from_charge": "+1", "to_charge": "0", "above_valence_edge_in_hse06_ev": 3.17, "below_conduction_edge_in_hse06_ev": 2.34}], "u_by_charge_in_hse06_ev": {"+1": -0.97}, "states_in_hse06": [{"charge": "+2", "unpaired_electrons": 0, "carriers": "bound", "lowest_of_the_charges_tried_at_fermi_levels": "below 1.48 eV", "correction_included_in_hse06_ev": 0.26, "new_bonds_between_anions": ["O8–O9 at 1.46 Å"], "trapped_pairs": [{"what": "two holes, in a new bond", "mainly_on": [{"atom": "O8", "bonds": "O at 1.46, Sc at 2.14, Sc at 2.35, Sc at 2.54 Å"}, {"atom": "O9", "bonds": "O at 1.46, Sc at 2.10, Sc at 2.11, Sc at 2.25 Å"}]}], "unpaired_electrons_tried_in_either_method": [0], "starts": {"HSE06": 2, "r²SCAN": 19}, "largest_force_ev_per_angstrom": 0.021, "relaxed_positions_of_atoms_that_moved_over_0.15_angstrom": {"O4": [9.49, 8.04, 2.66], "O7": [10.61, 8.41, 6.23], "O8": [8.33, 9.13, 4.88], "O9": [9.06, -0.5, 4.87], "O12": [3.22, 10.0, 10.87], "O15": [2.56, 1.46, 4.92], "O16": [9.65, 1.26, 2.87], "O17": [8.36, 1.07, 7.07], "O20": [0.75, 10.13, 2.9], "O22": [0.36, 8.19, 8.9], "O25": [8.33, 9.67, 8.24], "O26": [4.88, 7.0, 1.42], "O29": [10.12, 9.47, 0.57], "O31": [8.07, 7.9, 10.41], "O32": [3.42, 4.87, 8.88], "O33": [10.84, 6.46, 0.17], "O35": [0.72, 2.71, 8.65], "O39": [2.9, -0.51, 8.4], "O43": [4.62, 3.15, 5.39], "O45": [8.43, 0.09, 11.0], "O46": [0.57, 5.31, 8.63], "O51": [1.93, 8.24, 1.34], "O52": [6.58, 4.77, 6.6], "O53": [9.08, 3.94, 7.64], "O54": [2.06, 7.01, 7.35], "O55": [10.51, 2.13, 5.52], "O58": [6.74, 1.37, 4.15], "O60": [3.39, 7.61, 9.72], "O63": [1.84, 1.23, 1.9], "Sc66": [9.51, 1.94, 0.8], "Sc75": [9.4, 10.05, 2.43], "Sc76": [8.54, 1.69, 4.83], "Sc77": [3.98, 1.46, 6.28], "Sc80": [1.26, 10.27, 0.72], "Sc83": [10.0, 2.14, 7.51], "Sc86": [10.17, 4.08, 9.93], "Sc90": [1.58, 9.07, 7.12], "Sc94": [9.91, 9.74, 9.7], "Sc96": [1.58, 6.74, 9.67], "Sc100": [0.9, 1.28, 3.77], "Sc103": [9.33, 10.01, 6.55], "Sc104": [10.46, 6.76, 7.56]}}, {"charge": "+1", "unpaired_electrons": 1, "carriers": "bound", "correction_included_in_hse06_ev": 0.05, "atoms_with_most_spin": [{"atom": "O8", "spin": 0.74, "bonds": "Sc at 2.13, Sc at 2.20, Sc at 2.29 Å"}, {"atom": "O9", "spin": 0.22, "bonds": "Sc at 2.03, Sc at 2.04, Sc at 2.05, Sc at 2.71 Å"}], "other_minima": [{"uncorrected_energy_over_this_in_hse06_ev": 0.2, "unpaired_electrons": 1}], "unpaired_electrons_tried_in_either_method": [1], "starts": {"HSE06": 6, "r²SCAN": 12}, "largest_force_ev_per_angstrom": 0.039, "relaxed_positions_of_atoms_that_moved_over_0.15_angstrom": {"O7": [10.66, 8.42, 6.23], "O8": [8.36, 8.8, 4.92], "O9": [9.35, -0.05, 4.9], "O16": [9.87, 1.2, 2.55], "O22": [0.37, 8.21, 8.89], "O29": [10.08, 9.51, 0.56], "O32": [3.43, 4.86, 8.89], "O33": [10.81, 6.47, 0.16], "O35": [0.75, 2.74, 8.69], "O39": [2.91, -0.49, 8.38], "O46": [0.58, 5.33, 8.63], "O51": [1.92, 8.23, 1.33], "O52": [6.58, 4.74, 6.6], "O53": [9.08, 3.96, 7.63], "O54": [2.09, 7.02, 7.36], "O55": [10.49, 2.26, 5.63], "O58": [6.76, 1.37, 4.16], "O60": [3.39, 7.61, 9.72], "Sc75": [9.39, 10.11, 2.58], "Sc76": [8.43, 1.75, 5.12], "Sc80": [1.2, 10.31, 0.77], "Sc83": [9.99, 2.14, 7.63], "Sc86": [10.17, 4.13, 9.97], "Sc90": [1.59, 9.08, 7.12], "Sc94": [9.92, 9.76, 9.64], "Sc96": [1.58, 6.77, 9.69], "Sc100": [0.79, 1.25, 3.84], "Sc103": [9.32, 10.0, 6.41], "Sc104": [10.46, 6.78, 7.56]}}, {"charge": "0", "unpaired_electrons": 0, "lowest_of_the_charges_tried_at_fermi_levels": "above 1.48 eV", "other_minima": [{"uncorrected_energy_over_this_in_hse06_ev": 0.18, "unpaired_electrons": 0}], "unpaired_electrons_tried_in_either_method": [0], "starts": {"HSE06": 2, "r²SCAN": 4}, "largest_force_ev_per_angstrom": 0.019}]}